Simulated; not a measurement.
{"formula": "RaSr3Ti4O12", "space_group": "P4/mmm", "property": "electric field gradients and quadrupole couplings", "method": {"name": "r²SCAN", "program": "dft", "known_error": "In our tests on 74 crystals, 83 quadrupole couplings of various elements lay typically 10% from the measured ones, and within 25% four times in five, though small ones can be far off."}, "notes": ["The gradients are for atoms at rest. Vzz is the tensor's principal value of largest size. A coupling is the size of eQVzz/h, for the isotope's tabulated quadrupole moment Q (Stone, IAEA, INDC(NDS)-0833, 2021). A site's number counts its element's sites in the structure's order.", "We haven't compared a gradient at Ra with measurement, so the known error doesn't cover it.", "The values leave out spin–orbit coupling.", "The remaining notes are on the crystal's structure and ground state.", "Nearly all the compounds of Ra from which the hull is built are copies of like elements' compounds, so a missing competing phase is likelier than usual.", "The gap in r²SCAN is typically 20 to 30% too narrow, by our tests."], "structure": {"cell": {"a": 3.944, "c": 15.784}, "sites": [["Ra", "1a", 0, 0, 0], ["Sr", "1b", 0, 0, 0.5], ["Sr", "2g", 0, 0, 0.2539], ["Ti", "2h", 0.5, 0.5, 0.1315], ["Ti", "2h", 0.5, 0.5, 0.377], ["O", "1c", 0.5, 0.5, 0], ["O", "1d", 0.5, 0.5, 0.5], ["O", "2h", 0.5, 0.5, 0.2538], ["O", "4i", 0, 0.5, 0.1338], ["O", "4i", 0, 0.5, 0.3771]], "relaxed_in": "r²SCAN", "starting_structure": "a guess, made by putting other elements into another crystal's structure, with its cell estimated from like compounds, by learned potentials and a fit to DFT's volumes"}, "values": {"sites": {"Ra": {"Vzz_1e21_V_per_m2": 5.03, "asymmetry": 0.0}, "Sr1": {"Vzz_1e21_V_per_m2": -0.24, "asymmetry": 0.0, "isotope": "87Sr", "quadrupole_coupling_size_MHz": 1.74, "highest_NQR_line_MHz": 0.29}, "Sr2": {"Vzz_1e21_V_per_m2": -0.38, "asymmetry": 0.0, "isotope": "87Sr", "quadrupole_coupling_size_MHz": 2.83, "highest_NQR_line_MHz": 0.472}, "Ti1": {"Vzz_1e21_V_per_m2": 1.19, "asymmetry": 0.0, "Vzz_axis": "along c (towards a neighbouring O)", "isotope": "49Ti", "quadrupole_coupling_size_MHz": 7.14, "highest_NQR_line_MHz": 1.53}, "Ti2": {"Vzz_1e21_V_per_m2": -1.3, "asymmetry": 0.0, "Vzz_axis": "along c (towards a neighbouring O)", "isotope": "49Ti", "quadrupole_coupling_size_MHz": 7.75, "highest_NQR_line_MHz": 1.66}, "O1": {"Vzz_1e21_V_per_m2": 3.85, "asymmetry": 0.0, "isotope": "17O", "quadrupole_coupling_size_MHz": 2.38, "highest_NQR_line_MHz": 0.715}, "O2": {"Vzz_1e21_V_per_m2": 1.41, "asymmetry": 0.0, "isotope": "17O", "quadrupole_coupling_size_MHz": 0.874, "highest_NQR_line_MHz": 0.262}, "O3": {"Vzz_1e21_V_per_m2": 1.95, "asymmetry": 0.0, "isotope": "17O", "quadrupole_coupling_size_MHz": 1.21, "highest_NQR_line_MHz": 0.362}, "O4": {"Vzz_1e21_V_per_m2": 2.31, "asymmetry": 0.18, "isotope": "17O", "quadrupole_coupling_size_MHz": 1.43, "highest_NQR_line_MHz": 0.426}, "O5": {"Vzz_1e21_V_per_m2": 1.97, "asymmetry": 0.23, "isotope": "17O", "quadrupole_coupling_size_MHz": 1.22, "highest_NQR_line_MHz": 0.363}}}, "ground_state": {"method": "r²SCAN", "program": "dft", "energy_above_hull_meV_per_atom": 11, "magnetic_order": "none"}, "run_times": {"this_property": ["r²SCAN single point with electric field gradients (20 atoms, 196 k-points): 28 s on 4 vCPUs (Intel Xeon)."]}}